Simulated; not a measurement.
{"formula": "RbCo2PdBr8", "space_group": "P-1", "property": "band gap", "method": {"name": "HSE06, without phonons or spin–orbit coupling", "program": "dft", "known_error": "In our tests on 44 magnetic insulators of 3d metals, HSE06 missed the measured gap, mostly an edge of absorption, by 0.7 eV on average, and was usually too wide."}, "notes": ["The least direct gap is taken within one spin.", "HSE06's band edges were sought on its k-mesh, at points where the ground state's bands lie at or near their edges, and where its own levels pointed to a narrower gap. So a place that symmetry doesn't fix is usually taken from those bands, and is only rough.", "HSE06 can hold up moments and open a false gap in a compound that is really a metal, as many with one d electron or a mixed valence are.", "Coordinates of k are in the reciprocal axes of the conventional cell.", "The remaining notes are on the crystal's structure and ground state.", "r²SCAN+U+rVV10 can choose the wrong magnetic order, or give one to a crystal that really has none."], "values": {"band_gap_eV": 1.01, "gap_type": "indirect", "valence_top_at": "zone-boundary point k = (0, 0, 0.5)", "conduction_bottom_at": "near k = (0.44, 0.32, −0.23)", "least_direct_gap_eV": 1.15, "least_direct_gap_at": "near k = (0.32, 0.18, −0.19)", "sizes_of_the_largest_moments_within_atomic_spheres_μB": {"Co": 2.56, "Pd": 0.48}}, "structure": {"cell": {"a": 6.423, "b": 6.448, "c": 10.018, "alpha": 72.07, "beta": 74.22, "gamma": 61.82}, "sites": [["Rb", "1a", 0, 0, 0], ["Co", "2i", 0.2465, 0.2301, 0.2712], ["Pd", "1h", 0.5, 0.5, 0.5], ["Br", "2i", 0.1345, 0.786, 0.6655], ["Br", "2i", 0.2215, 0.5721, 0.3418], ["Br", "2i", 0.3285, 0.3202, 0.0226], ["Br", "2i", 0.42, 0.1503, 0.6535]], "relaxed_in": "r²SCAN+U+rVV10 (U = 2.3 eV on Co)", "starting_structure": "a calculated one from the Alexandria database"}, "ground_state": {"method": "r²SCAN+U+rVV10", "program": "dft", "energy_above_hull_meV_per_atom": 92, "band_gap_eV": 0.29, "magnetic_order": "ferrimagnetic"}, "notes_on_the_results": {"notes": ["Both edges belong to the minority spin.", "The remaining notes are on the crystal's structure and ground state.", "The crystal's relaxation began in space group R-3 with 12 atoms in the primitive cell, and didn't keep that symmetry."]}, "run_times": {"this_property": ["HSE06 single point with band energies, 2 runs (12 atoms, 24 k-points, spin-polarised): 60 s (bands at 14 k-points) and 67 s (bands at 7 k-points) on 16 vCPUs (Intel Xeon)."]}}